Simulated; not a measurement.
{"step": "CH3CH(CH3)NC(CH3)NC(CH2)CH3* → CH3CH(CH3)NC(CH3)NC(CH)CH3* + H*", "face": "NiAl(110)", "about": "Part of a network of reactions for the thermal atomic layer deposition of NiAl on itself. The slab was cut from the crystal at rev-vdW-DF2's lattice (a = 2.881 Å), and is 6.2 Å thick, with its lowest 50% of atoms held and Al and Ni outermost. In rev-vdW-DF2 it had the lowest surface energy of 8 endings of 5 low-index faces that aren't polar, each in its smallest cell, at chemical potentials midway between those of the film's equilibria with its two neighbouring solids. In rev-vdW-DF2's tests of this slab with Cl, CO and an adatom, a finer k-mesh than the energies' moved an energy of adsorption by up to 0.02 eV (1.2%), a wider cell (where the site was the same) by 0.01 eV (1.1%), and more held layers by 0.04 eV (2.9%), where the percentages are of those energies' mean size.", "method": "Plane-wave PAW DFT in our DFT code. rev-vdW-DF2 made the structures and vibrations, from starts that learned potentials proposed, and r²SCAN+rVV10, optB88-vdW and RPBE are single points on those structures. optB88-vdW is close kin to rev-vdW-DF2, so their agreement shows little, and RPBE has no dispersion, so it binds large fragments too weakly. A star marks what is adsorbed. Each fragment is alone in its cell on a clean face, where a film that grows is crowded and rough. Energies are electronic, with no zero-point energy unless they say so. The slab is Al56Ni56, with its lowest 56 atoms held, in a cell of 1.64 nm² by 25 Å, with a dipole correction. Its k-mesh is 2×2 shifted for structures and 3×3 for energies, which are extrapolated from a Gaussian smearing of 0.2 eV. Each energy had a search for lower electronic states. rev-vdW-DF2's also tested for a magnet, and the other methods have spin only where it found one. Wavenumbers are with the slab held still, so by the reduced mass the stretch of a bond to one of its atoms is too low, by up to about half where that atom is much the lighter. Reactants and products are each at their lowest found, and apart, from runs that aren't among those timed here. Atoms count as bonded within 1.22 times the sum of their covalent radii plus 0.1 Å, and hollows of different stacking aren't told apart.", "search": "The learned potential PET-MAD began 18 scans and 40 guesses with the bonds half made, and refined the lowest, which it also tried at 24 other places. Another learned potential climbed from 32 copies of the lowest tops. DFT tried 1 of the lowest paths, and a lower one may exist. Moves between sites and conformers are taken to be faster than the step. One calculator jumped between all these structures, which is the likely cause of any warning on its trajectory's energy.", "known_errors": ["Against 15 barriers of small molecules on Ru, Rh, Ir and NiAl, derived from measurements (three are those of functionals that match molecular beams, one of them RPBE), the mean absolute error was 0.41 eV (46% of the mean size) in rev-vdW-DF2, 0.50 (55%) in r²SCAN+rVV10, 0.35 (39%) in optB88-vdW and 0.16 (18%) in RPBE. On average rev-vdW-DF2 put the 7 from the gas 0.56 eV (77%) too low, the 5 splittings on the surface 0.29 eV (31%) too low and the 3 recombinations 0.28 eV (22%) too high. In rev-vdW-DF2, 29 differences between them of over 0.2 eV (0.87 on average) were 58% off, and 86% had the right sign. So rev-vdW-DF2 missed our pass mark (0.2 eV and 25%, with differences under 50% off and 85% right in sign). RPBE met it. Trends between faces are barely tested. No measured case had a halogen, a precursor or a large ligand, or was on Mo or a silicide.", "A random 162 steps were searched again on PET-MAD alone, about three times as hard and from another seed. In rev-vdW-DF2 its top was over 0.1 eV lower (about 14% of a typical barrier) in 24, and that much higher in 11. Only 10 of the lower ones were converged saddles that lead to the products, and those were at most 0.5 eV lower.", "As a test of the program alone, VASP made r²SCAN+rVV10 single points on the same structures for 1099 steps of smaller fragments without spin. Its barriers differed from our DFT code's by a mean 0.004 eV (0.6% of their mean size), and by at most 0.03."], "outcome": "The top is a saddle that was converged on DFT's forces, with a negative curvature along its mode. DFT relaxations from its two sides gave the structures before and after it. Those could stop at 0.05 eV/Å, so either may be a shelf and no true minimum.", "top_above_the_reactants_eV": {"rev-vdW-DF2": 0.75, "r²SCAN+rVV10": 0.76, "optB88-vdW": 0.78, "RPBE": 0.84, "range": "0.09 eV, 12% of their mean size (0.03 eV without RPBE)"}, "reaction_energy_eV": {"rev-vdW-DF2": -0.14, "r²SCAN+rVV10": -0.23, "optB88-vdW": -0.14, "RPBE": -0.01, "range": "0.22 eV, 169% of their mean size (0.09 eV without RPBE)", "signs": "too near zero to tell"}, "rates": {"about": "By transition-state theory, at kT/h over the highest in free energy of the top and the two sides, with no tunnelling, diffusion or count of equivalent paths. Where two fragments meet, a constant is per site, and is to be multiplied by both coverages. The adsorbate's atoms vibrate harmonically on a rigid slab, with imaginary modes and those under 50 cm⁻¹ raised to that, which understates the entropy of what is loosely bound.", "°C": [200, 300, 400], "forward": {"rev-vdW-DF2_zero_point_change_to_the_top_eV": -0.15, "rev-vdW-DF2_prefactor_over_the_top_at_300_°C_per_s": "2.5e+13", "log10_rate_constant_per_s": {"rev-vdW-DF2": [6.9, 8.1, 9.0], "r²SCAN+rVV10": [6.8, 8.0, 8.9], "optB88-vdW": [6.6, 7.9, 8.8], "RPBE": [5.9, 7.3, 8.3], "range": [1.0, 0.8, 0.7], "range_without_RPBE": [0.3, 0.2, 0.2]}}, "backward": {"rev-vdW-DF2_zero_point_change_to_the_top_eV": -0.02, "rev-vdW-DF2_prefactor_over_the_top_at_300_°C_per_s": "3.4e+13", "log10_rate_constant_per_s": {"rev-vdW-DF2": [4.1, 5.8, 7.0], "r²SCAN+rVV10": [3.1, 5.0, 6.3], "optB88-vdW": [3.9, 5.7, 6.9], "RPBE": [4.6, 6.2, 7.3], "range": [1.5, 1.2, 1.0], "range_without_RPBE": [1.0, 0.8, 0.7]}}}, "in_rev-vdW-DF2": {"apart": {"CH3CH(CH3)NC(CH3)NC(CH2)CH3*": "C to 1 Al and 1 Ni; C to 1 Ni; N to 1 Al and 1 Ni; N to 1 Al", "CH3CH(CH3)NC(CH3)NC(CH)CH3*": "C to 1 Al and 1 Ni; C to 1 Ni; N to 1 Al and 1 Ni; N to 1 Al", "H*": "H to 1 Al and 2 Ni"}, "along_the_path": {"before": {"eV_against_the_top_on_the_structures_mesh": -0.5, "parting_C1–H3_Å": 1.13, "bonded": "C to 1 Al and 1 Ni; C to 1 Ni; N to 1 Al and 1 Ni; N to 1 Al"}, "top": {"eV_against_the_top_on_the_structures_mesh": 0.0, "parting_C1–H3_Å": 1.7, "bonded": "C to 1 Al and 1 Ni; H to 1 Ni; N to 1 Al and 1 Ni; N to 1 Al"}, "after": {"eV_against_the_top_on_the_structures_mesh": -0.51, "parting_C1–H3_Å": 2.69, "bonded": "C to 1 Al and 1 Ni; H to 1 Al and 2 Ni; N to 1 Al and 1 Ni; N to 1 Al"}}, "at_the_top": {"bonds_to_the_slab_Å": {"C1–Ni(s)": [1.99], "C1–Al(s)": [2.14], "H3–Ni(s)": [1.5], "N9–Al(s)": [2.12], "N9–Ni(s)": [2.13], "N15–Al(s)": [2.0]}, "own_bonds_Å": {"C1–C4": 1.4, "C4–C5": 1.51, "C4–N9": 1.39, "N9–C10": 1.4, "C10–C11": 1.5, "C10–N15": 1.3, "N15–C16": 1.48, "C16–C18": 1.53, "C16–C22": 1.53}, "bader_charge_e": -1.4, "bader_charges_e": {"C1": -0.59, "C4": 0.36, "C5": 0.02, "N9": -1.32, "C10": 0.98, "C11": 0.02, "N15": -1.34, "C16": 0.31, "C18": 0.02, "C22": 0.01}, "work_function_eV": {"clean": 4.87, "with_it": 3.73}, "d_band_centre_of_the_bonded_atoms_when_clean_eV": -1.54, "largest_move_of_a_slab_atom_Å": 0.28, "wavenumbers_cm-1": "827i 44 62 77 96 106 118 146 161 193 207 219 242 255 269 298 326 344 398 399 444 484 515 540 571 615 699 776 789 809 888 907 934 982 993 995 1007 1016 1108 1122 1128 1162 1256 1294 1295 1345 1348 1353 1360 1366 1385 1422 1423 1429 1432 1438 1444 1450 1459 1562 1855 2771 2933 2933 2936 2961 2983 2994 2998 3001 3013 3015 3021 3024 3068", "structure_Å": "C1 0.00 0.00 1.55; H2 0.04 -0.89 2.19; H3 -1.64 0.36 1.33; C4 0.56 1.13 2.14; C5 1.48 0.99 3.33; H6 0.92 0.88 4.28; H7 2.10 0.09 3.21; H8 2.15 1.86 3.42; N9 0.34 2.39 1.60; C10 0.42 3.48 2.48; C11 -0.33 3.37 3.78; H12 -0.68 2.35 3.94; H13 -1.22 4.02 3.71; H14 0.26 3.70 4.64; N15 0.97 4.57 2.02; C16 1.14 5.82 2.80; H17 1.44 6.55 2.02; C18 2.34 5.67 3.75; H19 3.23 5.32 3.19; H20 2.14 4.96 4.56; H21 2.57 6.65 4.20; C22 -0.10 6.41 3.47; H23 -0.98 6.32 2.82; H24 0.08 7.48 3.63; H25 -0.32 5.96 4.45; Al(s) 1.33 -0.55 -0.03; Ni(s) -1.15 0.13 -0.07; Al(s) -1.00 2.78 0.01; Ni(s) 1.51 2.19 -0.17; Al(s) 1.43 4.62 0.08"}}, "notes": ["Whatever has over nine atoms other than H is in a wider cell than the rest. Each energy is taken against its own cell's clean slab."], "run_times": ["a search for a fragment's poses with the learned potential PET-MAD (137 atoms): 933 s on 16 vCPUs (AMD EPYC).", "a search for a step's saddles with the learned potential PET-MAD (137 atoms): 817 s on 16 vCPUs (AMD EPYC).", "rev-vdW-DF2 search for a saddle and its ends in our DFT code, with the learned potential PET-MAD choosing the steps (137 atoms): 848 s on 16 vCPUs (Intel Xeon).", "rev-vdW-DF2 relaxation of a slab in our DFT code (112 atoms): 39 s on 16 vCPUs (AMD EPYC).", "rev-vdW-DF2 single point on a slab in our DFT code, with a search for lower electronic states, 3 runs (112 to 137 atoms): 30 to 379 s each on 16 vCPUs (AMD EPYC).", "r²SCAN+rVV10 single point on a slab in our DFT code, with a search for lower electronic states, 2 runs (112 to 137 atoms): 181 to 339 s each on 16 vCPUs (AMD EPYC).", "optB88-vdW single point on a slab in our DFT code, with a search for lower electronic states, 2 runs (112 to 137 atoms): 49 to 75 s each on 16 vCPUs (AMD EPYC).", "RPBE single point on a slab in our DFT code, with a search for lower electronic states, 2 runs (112 to 137 atoms): 39 to 116 s each on 16 vCPUs (AMD EPYC, Intel Xeon).", "searches for saddles and their ends with a learned potential, and not DFT (137 atoms): 10 s on one shared H100.", "rev-vdW-DF2 force constants of an adsorbate by finite differences in our DFT code, 5 runs (137 atoms): 723 to 2,064 s each on 16 vCPUs (AMD EPYC, Intel Xeon)."]}